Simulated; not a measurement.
{"formula": "Ti13Ge3", "space_group": "Pmm2", "property": "relaxed structure and formation energy", "method": {"name": "r²SCAN", "program": "dft", "known_error": "On alloys and other crystals with few anions or none in our tests, it missed measured formation enthalpies by 0.05 eV per atom and volumes by 1.5% on average. Its competing phases and elements may have used one too. Put on one zero, their energies agreed within 0.13 meV per atom in nine of ten, but about one magnetic run in fifty ended in another state."}, "notes": ["A learned potential took the relaxation's first steps, and DFT finished it. No distortion of lower symmetry was looked for, except any that an order of spins or orbitals brings, so the crystal may be unstable against one.", "The hull is built from a list of measured and predicted phases of these elements, in the same method. Most of those were relaxed by a learned potential and then loosely by DFT, which in a few left the potential's cell as it was.", "In our tests the cohesive energies of 22 transition metals missed by 0.4 eV per atom on average, and a compound carries its elements' errors in proportion.", "The states at the Fermi level are averaged over about 0.1 eV.", "A label such as Ti1 counts that element's sites, in the structure's order.", "The formation energy is relative to ω-Ti (lower in r²SCAN than its usual form) and diamond Ge.", "Our list of phases has no other structure of this formula, so none was compared."], "caution": "Some of these results are doubtful; see the notes after them.", "structure": {"cell": {"a": 4.58, "b": 6.081, "c": 9.422}, "sites": [["Ti", "1a", 0, 0, 0], ["Ti", "1a", 0, 0, 0.4653], ["Ti", "1b", 0, 0.5, 0.4956], ["Ti", "1c", 0.5, 0, 0.2672], ["Ti", "1d", 0.5, 0.5, 0.7778], ["Ti", "2g", 0, 0.2281, 0.7361], ["Ti", "2g", 0, 0.2749, 0.2307], ["Ti", "2h", 0.5, 0.2303, 0.5408], ["Ti", "2h", 0.5, 0.2733, 0.0383], ["Ge", "1b", 0, 0.5, 0.9666], ["Ge", "1c", 0.5, 0, 0.8072], ["Ge", "1d", 0.5, 0.5, 0.3036]], "relaxed_in": "r²SCAN", "before_relaxation": {"source": "a guess, made by putting other elements into another crystal's structure, and relaxing or resizing it with learned potentials", "space_group": "Pmm2", "cell": {"a": 4.617, "b": 5.835, "c": 9.665}, "sites": [["Ti", "1a", 0, 0, 0], ["Ti", "1a", 0, 0, 0.4891], ["Ti", "1b", 0, 0.5, 0.4984], ["Ti", "1c", 0.5, 0, 0.312], ["Ti", "1d", 0.5, 0.5, 0.819], ["Ti", "2g", 0, 0.2412, 0.7514], ["Ti", "2g", 0, 0.2623, 0.2444], ["Ti", "2h", 0.5, 0.241, 0.5697], ["Ti", "2h", 0.5, 0.2624, 0.0645], ["Ge", "1b", 0, 0.5, 0.9899], ["Ge", "1c", 0.5, 0, 0.824], ["Ge", "1d", 0.5, 0.5, 0.3248]]}}, "values": {"formation_energy_eV_per_atom": -0.303, "energy_above_hull_meV_per_atom": 74, "cohesive_energy_eV_per_atom": 4.84, "band_gap_eV": 0.0, "states_at_fermi_level_per_eV_per_atom": 0.8, "unenhanced_sommerfeld_coefficient_mJ_per_K2_per_mol_of_atoms": 1.89, "density_g_per_cm3": 5.32, "volume_Å3_per_atom": 16.4, "magnetic_order": "ferrimagnetic", "kind_of_order_is_decided_in_this_method": true, "net_moment_μB_per_formula_unit": 0.46, "dimensions_of_bonding": 3, "is_polar": true, "nearest_neighbours_Å": {"Ti–Ti": 2.72, "Ti–Ge": 2.73}, "neighbours": {"Ti1": "10 Ti (2 at 2.74, 6 at 2.85 and 2 at 3.40 Å) and 4 Ge (2 at 2.92 and 2 at 3.06 Å)", "Ti2": "12 Ti at 2.77 to 3.05 Å [anticuboctahedron]", "Ti3 and Ti8": "10 Ti at 2.77 to 3.28 Å and 2 Ge at 2.77 to 2.92 Å", "Ti4": "12 Ti (10 at 2.72 to 2.95 and 2 at 3.40 Å) and 2 Ge at 3.06 Å", "Ti5": "8 Ti (2 at 2.77, 2 at 2.81 and 4 at 2.85 Å) and 4 Ge (2 at 2.90 and 2 at 3.05 Å)", "Ti6": "3 Ge (1 at 2.73 and 2 at 2.76 Å) and 9 Ti (8 at 2.77 to 2.94 and 1 at 3.31 Å)", "Ti7": "9 Ti (8 at 2.74 to 2.92 and 1 at 3.34 Å) and 3 Ge (2 at 2.75 and 1 at 2.84 Å)", "Ti9": "8 Ti (7 at 2.72 to 2.92 and 1 at 3.32 Å) and 4 Ge (1 at 2.74, 2 at 2.76 and 1 at 2.85 Å)", "Ge1, Ge2 and Ge3": "12 Ti at 2.73 to 3.06 Å [anticuboctahedron]"}, "shortest_distances_of_other_pairs_Å": {"Ge–Ge": 3.91}, "lowest_mixture_of_other_formulas": [{"formula": "Ti2Ge", "space_group": "P-62m", "share_of_atoms": 0.562, "formation_energy_eV_per_atom": -0.67, "structure_is_from": "Alexandria"}, {"formula": "Ti", "share_of_atoms": 0.438}], "energy_above_that_mixture_meV_per_atom": 74}, "notes_on_the_results": {"notes": ["The crystal's relaxation moved far from the starting structure.", "DFT often gives a metal weak moments that the real one lacks, so this one's may not be real."]}, "run_times": {"relaxation_and_ground_state": ["The learned potential PET-MAD, first guess at the structure, which DFT may not use (16 atoms): 20 s on 4 vCPUs (AMD EPYC).", "r²SCAN single point, 2 runs (16 atoms, 36 k-points, spin-polarised): 5.1 to 9.2 min each on 4 vCPUs (AMD EPYC).", "r²SCAN single point (16 atoms, 120 k-points, spin-polarised, light settings): 5.6 min on 16 vCPUs (AMD EPYC).", "r²SCAN relaxation, 4 runs (16 atoms, 144 k-points): from 16 s (2 steps) to 1.7 min (spin-polarised, 8 steps) on 16 vCPUs (AMD EPYC), summing to 3.8 min.", "r²SCAN single point, with its SCF unconverged (16 atoms, 120 k-points, spin-polarised, light settings): 4.7 min on 16 vCPUs (AMD EPYC).", "r²SCAN single point (16 atoms, 120 k-points, light settings): 24 s on 4 vCPUs (AMD EPYC).", "r²SCAN single point, 3 runs (16 atoms, 336 k-points): from 20 s to 69 s (spin-polarised) on 16 vCPUs (AMD EPYC), summing to 2.6 min.", "r²SCAN single point with band energies (16 atoms, 336 k-points, bands at 170 k-points, spin-polarised): 2.4 min on 16 vCPUs (AMD EPYC).", "Together these used 6.1 vCPU-hours."]}}